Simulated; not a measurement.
{"formula": "AgMg2InS4", "space_group": "I-42m", "property": "vacancy", "of": {"defect": "In vacancy", "charge": 0}, "method": {"name": "r²SCAN supercell, relaxed in a fixed cell", "program": "dft", "known_error": "In 25 pure metals the vacancy's energy was 0.3 eV from the measured one on average and up to 1.1 eV off, and five vacancies other than O's in compounds with a gap were 0.2 to 1.1 eV too low; no alloy or metallic compound was checked, and of magnetic compounds only two oxides, whose O vacancies were 0.3 and 0.9 eV too high."}, "notes": ["It is in a supercell of 64 atoms that repeats every 11.6 Å.", "In the compound the chemical potential of In is at most its element's, and wherever it is lower, the vacancy costs less by as much.", "Only the neutral defect was calculated, though in a crystal with a gap a charged one may cost less.", "The remaining notes are on the crystal's structure and ground state.", "r²SCAN puts Cu's and Ag's filled d levels too high, so such a compound's gap is typically 0.6 to 1.1 eV too narrow, and can close."], "values": {"formation_energy_with_its_atom_put_in_its_element_eV": 5.19, "the_same_with_no_atom_moved_eV": 6.08, "element_as": "tetragonal In (space group I4/mmm)", "change_of_net_moment_muB": 1.0}, "structure": {"cell": {"a": 5.797, "c": 11.238}, "sites": [["Ag", "2a", 0, 0, 0], ["Mg", "4d", 0, 0.5, 0.25], ["In", "2b", 0, 0, 0.5], ["S", "8i", 0.2429, 0.2429, 0.3698]], "relaxed_in": "r²SCAN", "starting_structure": "a calculated one from the Alexandria database"}, "ground_state": {"method": "r²SCAN", "program": "dft", "energy_above_hull_meV_per_atom": 15, "magnetic_order": "none"}, "notes_on_the_results": {"notes": ["Relaxing moves the nearest atoms: 4 S by 0.11 to 0.56 Å inwards. The distances that shorten by 0.4 Å or more, to under 3.6 Å, are 1 S–S from 3.98 to 2.13 Å and 1 S–S from 3.98 to 3.58 Å.", "The crystal's gap in r²SCAN is 2.22 eV, and the vacancy leaves 1.0 empty states in it, about 0.7 eV above the valence band. Its filled levels lie up to about 0.2 eV above the valence band.", "A learned potential (PET-OMat) gave DFT its first guess. It also pushed the atoms around this vacancy to look for other minima, and the lowest that it reached in that way led DFT to the form that counts. Such a search can miss a still lower one. Three further starting structures for DFT had a new bond between two of the vacancy's anions, or one anion moved into the empty site. Those gave no clearly lower form. Also relaxed: the same site from its first guess, 0.73 eV higher (its largest move is Ag's 0.16 Å); the same site from a starting structure with an anion in the empty site, 0.77 eV higher (its largest move is S's 1.79 Å, its shortest new contact is S–S at 2.09 Å and its highest filled level lies about 0.6 eV above the valence band); the same site from a starting structure with bonded anions, 0.97 eV higher (its largest move is S's 1.00 Å, its shortest new contact is S–S at 2.09 Å and its highest filled level lies about 0.5 eV above the valence band)."]}, "run_times": {"this_property": ["The learned potential PET-OMat, relaxations of a supercell with a vacancy (63 atoms, 1 defect position): 32 s on 16 vCPUs (Intel Xeon).", "r²SCAN relaxation in a fixed cell, 11 runs (9 k-points): from 29 s (63 atoms, 6 steps) to 87 s (63 atoms, spin-polarised, 5 steps) on 16 vCPUs (AMD EPYC), summing to 9.6 min.", "r²SCAN single point, 14 runs (63 atoms, spin-polarised): from 28 s to 90 s (both of those: 9 k-points) on 16 vCPUs (AMD EPYC), summing to 9.8 min.", "r²SCAN single point, 2 runs (8 atoms): 7 s (72 k-points) and 8 s (128 k-points) on 4 vCPUs (AMD EPYC).", "Together these used 5.3 vCPU-hours.", "Its runs, timed or not, include those on the perfect crystal, but not any shared ones behind its element's energy."]}}